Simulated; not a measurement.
{"formula": "BaTiO3", "space_group": "C2/c", "property": "lattice thermal conductivity", "of": {"temperature_K": 600}, "method": {"name": "the phonons' Boltzmann equation with three-phonon, four-phonon and isotope scattering, and wave-like tunnelling between branches, on forces from r²SCAN", "program": "The DFT code, phono3py 4.13 and FourPhonon 1.3, with our own scripts for the force constants", "known_error": "In our tests near 300 K, some in PBEsol, crystals that were too anharmonic for this method or had imaginary modes came out at 0.3 to 4 times the measured value."}, "notes": ["The crystal is taken as perfectly ordered, and any mixing of its elements on one kind of site, as in a solid solution, would usually lower the conductivity, and greatly if their masses differ widely.", "An element's sites are numbered in the order in which the structure lists them.", "Wavevectors q are in the reciprocal axes of the conventional cell.", "The remaining notes are on the crystal's structure and ground state.", "The crystal lies 136 meV per atom above another structure of this formula, a measured one (COD 9016624) in space group R3m.", "In a wide-gap oxide of Ti, V, Nb, Ta, Mo or W, the gap in r²SCAN is typically 0 to 15% below the measured edge of absorption, by our tests."], "caution": "Some of these results are doubtful; see the notes after them.", "values": {"conductivity_W_per_m_K": null}, "structure": {"cell": {"a": 10.961, "b": 11.136, "c": 5.172, "beta": 91}, "sites": [["Ba", "8f", 0.2194, 0.115, 0.3095], ["Ti", "4e", 0, 0.4298, 0.25], ["Ti", "4e", 0, 0.7903, 0.25], ["O", "8f", 0.0644, 0.2905, 0.4689], ["O", "8f", 0.1084, 0.4695, 0.9721], ["O", "8f", 0.1294, 0.117, 0.8328]], "relaxed_in": "r²SCAN", "starting_structure": "a calculated one from the Alexandria database"}, "ground_state": {"method": "r²SCAN", "program": "dft", "energy_above_hull_meV_per_atom": 136, "magnetic_order": "none"}, "notes_on_the_results": {"notes": ["The conductivity isn't settled, since at 600 K the calculated widths of its phonons are on average 9.9% of their frequencies, and we trust this perturbation theory only up to 8%. The fitted force constants give no imaginary phonon.", "The solution itself came to 1.24 W/(m K), as a mean over directions. That and the figures below may be far off, and count as no values. In our tests, crystals that were too anharmonic mostly came out at 0.4 to 0.9 times their measured conductivities, but CuI at 4 times. The force constants were fitted to the forces in 70 randomly displaced supercells, with Born charges found by perturbation theory with r²SCAN.", "By direction, the solution came to 0.95 W/(m K) along a, 0.99 along b and 1.79 along c.", "The heat capacity is 2.45 MJ/(m³ K). In displacements as large as classical thermal motion's, the cubic forces are 21% of the harmonic ones. The strongest bonds set that figure, which says little of a loosely held atom. Over all the modes, most of which carry little heat, the phonons' widths are on average 9.9% of their frequencies. Four-phonon collisions make 24% of the scattering of those that carry the heat.", "Half of the heat is carried by phonons below 63 cm⁻¹, and nine tenths below 426, in a spectrum that reaches 805. Half is carried by free paths of over 1.4 nm, in modes that hold 2.7% of the heat capacity. Half is carried by phonons that are faster than 2.4 km/s, and half by those that live longer than 0.96 ps. These medians follow whichever modes still carry the heat, so more scattering can raise them.", "By frequency, in steps of 100 cm⁻¹ from zero, the shares of the heat are 61, 11, 8, 8, 4, 1 and 3%, with 3% above 700. By branch, counted from the lowest at each wavevector, the first 6 carry 10, 21, 8, 13, 3 and 2%, and the other 54 together 42%.", "These are the 8 modes with the largest shares of the heat on this mesh of 450 wavevectors, each with its number of equivalent wavevectors, its frequency, speed and lifetime, and their joint share: branch 4 at q = (1/5, 0, 0), ×2, 33 cm⁻¹, 5.4 km/s, 6.7 ps, 3.5%; branch 2 at q = (1/5, 0, 0), ×2, 20 cm⁻¹, 3.3 km/s, 14 ps, 2.7%; branch 2 at q = (0, 0, 1/9), ×2, 22 cm⁻¹, 3.1 km/s, 12 ps, 2.5%; branch 2 at q = (0, 1/5, 0), ×2, 19 cm⁻¹, 3.1 km/s, 13 ps, 2.1%; branch 4 at q = (0, 0, 1/9), ×2, 42 cm⁻¹, 4.6 km/s, 3.7 ps, 1.8%; branch 2 at q = (1/5, 1/5, −1/9), ×4, 30 cm⁻¹, 2.9 km/s, 6.2 ps, 1.6%; branch 1 at q = (1/5, 0, 0), ×2, 4 cm⁻¹, 5.2 km/s, 3.2 ps, 1.6%; branch 1 at q = (0, 0, 1/9), ×2, 22 cm⁻¹, 3.1 km/s, 7.0 ps, 1.5%. The modes nearest Γ also stand for the longer waves that the mesh misses, so their shares, and those of the lowest frequencies, depend on the mesh. The four-phonon rates are sampled at random, so the lifetime and share of a mode that is scattered mostly that way can be far off.", "It would be 18% higher without four-phonon scattering, the same with one isotope of each element, and the same by relaxation times, which treat every collision as resisting the flow. Tunnelling between modes gives 56% of it, or 0.69 W/(m K), which is left out of the shares of the heat above. Our own correction for the longest sound waves, which phono3py's mesh samples poorly, gives 5% of the conductivity. In grains of 100 nm, whose walls scatter every phonon, it is 1.20 W/(m K), or 97% as much. That includes 0.69 W/(m K) of tunnelling, which was calculated again with the walls' scattering added to the modes' widths. Of the heat in those grains, tunnelling aside, half is carried below 72 cm⁻¹ and nine tenths below 443, and the lowest three branches carry 37%. With tunnelling, the conductivity within such a grain is 0.90 W/(m K) along a, 0.96 along b and 1.74 along c. Tunnelling isn't calculated again for the mean values without four-phonon scattering and with one isotope of each element, but is held at 0.69 W/(m K).", "By the fitted force constants, the lowest optical mode at Γ is 21 cm⁻¹, with 65% of its kinetic energy on Ba and 32% on O (19% on O3 and 11% on O1); and the lowest mode of the waves that double the cell, at q = (1/2, 1/2, 0), is 33 cm⁻¹, with 59% of its kinetic energy on Ba, 26% on O (12% on O3) and 15% on Ti. Under 40 cm⁻¹ the fit can be off by tens of cm⁻¹, and can hide a weak instability. A mode can be low because its atoms are heavy, so these shares needn't show which atom is held most loosely.", "At 600 K its phonons are strongly damped. Heat then also shifts their frequencies, which is left out, and can change the value by a third or more.", "A separate calculation of its harmonic spectrum, by frozen waves, found no imaginary mode at its own wavevectors."]}, "run_times": {"this_property": ["Drawing of randomly displaced supercells: 2 s on 4 vCPUs (AMD EPYC).", "r²SCAN single point, 64 runs: from 5 s (60 atoms, 6 k-points) to 42 s (100 atoms, 2×2×2 k-mesh) on 16 vCPUs, summing to 16 min.", "r²SCAN single point, 10 runs: from 26 s to 35 s (both of those: 60 atoms, 4 k-points) on 4 vCPUs (Intel Xeon), summing to 5.0 min.", "r²SCAN DFPT permittivity and Born charges with their ground state (20 atoms, 30 k-points, further k-points of its own for the field's response): 14 s on 16 vCPUs (Intel Xeon).", "phono3py and FourPhonon, phonon Boltzmann transport with three-phonon scattering and randomly sampled four-phonon processes, after a fit of force constants to given forces (20 atoms, 450 three-phonon q-points): 6.6 min on 16 vCPUs (AMD EPYC).", "Together these used 6.4 vCPU-hours."]}}